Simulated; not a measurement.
{"formula": "Gd2SiBr2", "space_group": "P-3m1", "property": "magnetic ordering temperature, exchange couplings and magnons", "method": {"name": "r²SCAN+rVV10 fit to collinear orders' energies, with a classical Monte Carlo", "program": "The DFT code and UppASD 6.0.2", "known_error": "Our tests had too few crystals with such spins to give its error."}, "notes": ["The couplings are from the energies of collinear orders, with the relaxed crystal held. 16 runs were made, in cells of up to 20 atoms. The k-meshes have 36 to 144 points.", "The magnons are from linear spin-wave theory without anisotropy.", "The Curie–Weiss temperature is much rougher than an ordering temperature, and can have the wrong sign where couplings compete.", "A coupling's neighbours are the number of such pairs that an atom of its first site has, on average.", "With the same couplings, quantum spins S would have mean-field and Curie–Weiss temperatures (S + 1)/S times as large as these classical ones.", "The model leaves out the spins' dipolar energy, which matters where they order at a few kelvin.", "The remaining notes are on the crystal's structure and ground state.", "r²SCAN+rVV10 can choose the wrong magnetic order, or give one to a crystal that really has none."], "caution": "Some of these results are doubtful; see the notes after them.", "values": {"neel_temperature_K": 20, "mean_field_temperature_K": 37, "curie_weiss_temperature_K": -68, "model_keeps_the_order": true, "magnon_bandwidth_meV": 3.9, "fastest_magnon_speed_km_per_s": 2.0, "slowest_magnon_speed_km_per_s": 0.66, "mean_spins_with_what_they_induce_μB": {"Gd": 7.0}, "chief_couplings": [{"pair": "Gd–Gd", "distance_Å": 4.02, "neighbours": 3, "spins": "33% opposed", "J_meV": -1.33}, {"pair": "Gd–Gd", "distance_Å": 4.15, "neighbours": 6, "spins": "67% opposed", "J_meV": -0.87}, {"pair": "Gd–Gd", "distance_Å": 5.78, "neighbours": 3, "spins": "opposed", "J_meV": -3.01}, {"pair": "Gd–Gd", "distance_Å": 7.03, "neighbours": 3, "spins": "33% opposed", "J_meV": 0.19}]}, "structure": {"cell": {"a": 4.147, "c": 9.848}, "sites": [["Gd", "2d", "1/3", "2/3", 0.1642], ["Si", "1a", 0, 0, 0], ["Br", "2d", "1/3", "2/3", 0.6574]], "relaxed_in": "r²SCAN+rVV10", "starting_structure": "a calculated one from the Alexandria database"}, "ground_state": {"method": "r²SCAN+rVV10", "program": "dft", "energy_above_hull_meV_per_atom": 0, "magnetic_order": "antiferromagnetic"}, "notes_on_the_results": {"notes": ["They are fitted to E = −Σ J e·e over pairs of unit vectors, so a positive J favours parallel spins. There are 7 couplings, out to 8.2 Å, which take in those of longer bonds. Of the couplings, 3 are too small to tell from none, and taken as none. The fit misses the energies by 0.14 meV per spin, where those energies span 14 meV per spin. So large a misfit could hide weak couplings that matter, so the results are rough.", "All of one atom's couplings add up to: Gd +9.64 meV. In such a sum each counts as positive where it favours this order. In the model, parallel spins lie 14 meV per spin above this order, with the structure held.", "In the model this order is stable against every small turn, so no spiral, canting or other order lies lower.", "Couplings that oppose this order cancel 32% of those that favour it. The Monte Carlo's figure is sensitive to errors in that share.", "The remaining notes are on the crystal's structure and ground state.", "In r²SCAN+rVV10, a gap as narrow as this crystal's is often half the real one, or less."]}, "run_times": {"this_property": ["r²SCAN+rVV10 single point, 11 runs (spin-polarised): from 7 s (5 atoms, 144 k-points) to 36 s (10 atoms, 60 k-points) on 4 vCPUs, summing to 3.9 min.", "r²SCAN+rVV10 single point, 5 runs (20 atoms, 36 k-points, spin-polarised): 13 to 24 s each on 16 vCPUs (Intel Xeon), summing to 84 s.", "UppASD, classical Heisenberg Monte Carlo temperature scan with the model's ground state and spin waves (4 spins and 30 couplings per cell, supercells of some thousands of spins): 53 s on 16 vCPUs (AMD EPYC).", "Together these used 52 vCPU-minutes."]}}